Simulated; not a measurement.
{"formula": "Ba3MnHf2O9", "space_group": "P-3m1", "property": "band gap and magnetic moments under pressure", "method": {"name": "r²SCAN+U (U = 1.7 eV on Mn), from cells of slightly less and more volume with the shape and atoms relaxed, at 0 K", "program": "dft", "known_error": "In our tests of r²SCAN on nine mostly stiff crystals without moments, the gap's dE/d ln V was on average 1.0 eV from the measured one and its dE/dP 7 meV per GPa, though a soft crystal's error per GPa can be many times that, and those tests say nothing of a magnet's slopes."}, "notes": ["The slopes leave out spin–orbit coupling, which can change them.", "The remaining notes are on the crystal's structure and ground state.", "In our tests on oxides, the gap in r²SCAN with a U missed measured ones by 0.5 eV on average, and was about as often too wide as too narrow.", "r²SCAN+U can choose the wrong magnetic order, or give one to a crystal that really has none."], "structure": {"cell": {"a": 5.765, "c": 7.068}, "sites": [["Ba", "1a", 0, 0, 0], ["Ba", "2d", "1/3", "2/3", 0.3369], ["Mn", "1b", 0, 0, 0.5], ["Hf", "2d", "1/3", "2/3", 0.8252], ["O", "3e", 0.5, 0, 0], ["O", "6i", 0.1597, 0.8403, 0.6581]], "relaxed_in": "r²SCAN+U (U = 1.7 eV on Mn)", "starting_structure": "a calculated one from the Alexandria database"}, "values": {"gap_slope_with_pressure_meV_per_GPa": 53.6, "gap_slope_with_log_volume_eV": -9.12, "least_direct_gap_slope_with_log_volume_eV": -9.24, "log_moment_slope_with_log_volume": 0.71, "hydrostatic_bulk_modulus_GPa": 170}, "ground_state": {"method": "r²SCAN+U", "program": "dft", "energy_above_hull_meV_per_atom": 33, "band_gap_eV": 2.42, "band_gap_with_spin_orbit_eV": 2.41, "magnetic_order": "antiferromagnetic"}, "notes_on_the_results": {"notes": ["With 2% less and more volume (steps of 0.02 in ln V), and the shape and atoms relaxed, in the same magnetic order, the pressure changes by +3.56 and −3.24 GPa, which is a bulk modulus of 170 GPa. Each 1% of volume changes a by 0.33% and c by 0.34%.", "The r²SCAN+U gap changes by +184 meV when squeezed and by −181 meV when stretched, so dE/d ln V is −9.12 eV and dE/dP is 53.6 meV per GPa.", "The least direct gap changes by +186 meV when squeezed and by −183 meV when stretched, so its dE/d ln V is −9.24 eV and its dE/dP is 54.3 meV per GPa.", "The integral of the spin density's size, which is 0.23 μB per atom, changes by −1.33% when squeezed and by +1.50% when stretched, so d ln m/d ln V is 0.71."]}, "run_times": {"this_property": ["r²SCAN+U relaxation in a fixed cell, 7 runs (30 atoms, 96 k-points, spin-polarised): from 26 s (1 step) to 2.3 min (4 steps) on 16 vCPUs, summing to 11 min.", "r²SCAN+U single point with band energies, 3 runs (30 atoms, 96 k-points, bands at 33 k-points, spin-polarised): 56 to 88 s each on 16 vCPUs (Intel Xeon), summing to 3.5 min.", "Together these used 3.8 vCPU-hours."]}}